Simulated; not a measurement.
{"formula": "Pd6Cu3Sn", "space_group": "P2_1/m", "property": "plasma frequency and Fermi velocity", "method": {"name": "r²SCAN", "program": "The DFT code and BoltzTraP2 26.3.1", "known_error": "In our tests on 28 metals, its plasma frequencies missed the measured ones by 13% in the median and were mostly too high, most of all in the magnets Fe and FeSn, at 1.7 and 2.6 times the measured."}, "notes": ["BoltzTraP2 interpolated the bands from 3968 irreducible k-points. The sums over the Fermi surface are at 300 K, without spin–orbit coupling. The plasma frequency is Drude's, unscreened. All electrons are taken to have one mean free path λ, which isn't calculated. Correlations that make electrons heavier are left out."], "structure": {"cell": {"a": 7.867, "b": 4.146, "c": 8.981, "beta": 99.62}, "sites": [["Pd", "2e", 0.0356, 0.25, 0.3975], ["Pd", "2e", 0.243, 0.25, 0.9809], ["Pd", "2e", 0.3381, 0.25, 0.2949], ["Pd", "2e", 0.4391, 0.25, 0.5893], ["Pd", "2e", 0.6644, 0.25, 0.2087], ["Pd", "2e", 0.8807, 0.25, 0.8078], ["Cu", "2e", 0.1507, 0.25, 0.6842], ["Cu", "2e", 0.7547, 0.25, 0.5134], ["Cu", "2e", 0.9534, 0.25, 0.1004], ["Sn", "2e", 0.566, 0.25, 0.8789]], "relaxed_in": "r²SCAN", "starting_structure": "a calculated one from the Alexandria database"}, "values": {"plasma_frequency_eV": 4.54, "rms_fermi_velocity_1e5_m_per_s": 5.89, "resistivity_times_mean_free_path_1e-16_ohm_m2": 14.7, "lowest_plasma_frequency_eV": 4.19, "highest_plasma_frequency_eV": 4.95, "resistivity_times_mean_free_path_along_best_axis_1e-16_ohm_m2": 12.4, "resistivity_times_mean_free_path_along_worst_axis_1e-16_ohm_m2": 17.0}, "ground_state": {"method": "r²SCAN", "program": "dft", "energy_above_hull_meV_per_atom": 40, "magnetic_order": "none"}, "notes_on_the_results": {"notes": ["The plasma frequency is 4.95 eV at 20° from [101], 4.45 at 12° from [10−1] and 4.19 along b, with a root mean square of 4.54. On their own k-mesh, these sums have 0.33 states per eV and atom at the Fermi level.", "The resistivity times λ is 12.4 × 10⁻¹⁶ Ω m² at 16° from the normal to the bc plane, 15.4 at 16° from c and 17.0 along b, with a harmonic mean of 14.7."]}, "run_times": {"this_property": ["r²SCAN single point with band energies, 21 runs (20 atoms, 150 k-points): from 31 s (bands at 77 k-points) to 3.0 min (bands at 441 k-points) on 16 vCPUs (Intel Xeon), summing to 36 min.", "BoltzTraP2, band interpolation and Boltzmann transport, 4 runs (20 atoms, 10 bands): from 6 s (77 irreducible k-points) to 13 s (1,446 irreducible k-points) on 4 vCPUs (AMD EPYC), summing to 34 s.", "BoltzTraP2, band interpolation and Boltzmann transport (20 atoms, 10 bands, 3,968 irreducible k-points): 52 s on 32 vCPUs (AMD EPYC).", "Together these used 10 vCPU-hours."]}}